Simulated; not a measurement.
{"formula": "HfTiZnIn", "space_group": "P4mm", "property": "magnetic ground state among collinear orders", "method": {"name": "r²SCAN", "program": "dft", "known_error": "On metals with no moment on V to Ni or in an f shell in our tests, it told rightly whether a magnet has a net moment or is an antiferromagnet in 4 of 7, gave moments to 7 of 18 that have no magnetic order, and made weak magnets' moments several times too large. Its competing phases and elements may have used any of our builds. Put on one zero, their energies agreed within 0.13 meV per atom in nine of ten, but about one magnetic run in fifty ended in another state."}, "notes": ["The moments are spins alone, and a site's is that within a sphere whose radius is about 0.4 of its atom's shortest bond.", "The values with spin–orbit coupling rest on a further run, with no atom moved and the spins started along c. All the others leave it out.", "r²SCAN can give a metal moments that are too large, or that the real one lacks, and can choose the wrong order."], "caution": "Some of these results are doubtful; see the notes after them.", "values": {"magnetic_order": "ferromagnetic", "kind_of_order_is_decided_in_this_method": false, "net_moment_μB_per_formula_unit": 1.26, "magnetisation_T": 0.2, "site_moments_μB": {"Hf": 0.09, "Ti": 0.88}, "spin_polarisation_at_fermi_level_percent": -23, "with_spin_orbit": {"sizes_of_spin_moments_μB": {"Ti": 0.88}, "net_spin_moment_μB_per_formula_unit": 1.26}, "without_it_on_the_same_k_points": {"sizes_of_spin_moments_μB": {"Ti": 0.88}, "net_spin_moment_μB_per_formula_unit": 1.26}, "list_of_orders": [{"order": "parallel spins", "energy_meV_per_magnetic_atom": 0}, {"order": "spins opposed in none of the Ti–Ti pairs at 3.00 Å, none at 4.24 Å and all at 8.24 Å", "energy_meV_per_magnetic_atom": 3.7}, {"order": "spins opposed in 1/4 of the Ti–Ti pairs at 3.00 Å, half at 4.24 Å and none at 8.24 Å", "energy_meV_per_magnetic_atom": 14.4}, {"order": "spins opposed in half of the Ti–Ti pairs at 3.00 Å, all at 4.24 Å and all at 8.24 Å", "energy_meV_per_magnetic_atom": 41}, {"order": "spins opposed in all of the Ti–Ti pairs at 3.00 Å, none at 4.24 Å and all at 8.24 Å (0.5 μB on Ti)", "energy_meV_per_magnetic_atom": 98}]}, "structure": {"cell": {"a": 2.992, "c": 8.264}, "sites": [["Hf", "1a", 0, 0, 0], ["Ti", "1a", 0, 0, 0.4521], ["Zn", "1b", 0.5, 0.5, 0.233], ["In", "1b", 0.5, 0.5, 0.7166]], "relaxed_in": "r²SCAN", "starting_structure": "a calculated one from the Alexandria database"}, "ground_state": {"method": "r²SCAN", "program": "dft", "energy_above_hull_meV_per_atom": 43}, "notes_on_the_results": {"notes": ["By their coarse meshes of k-points, the list's energies can be several meV off.", "The polarisation is averaged over about 0.1 eV, and is negative since it favours the minority spin.", "The magnetic order is undecided, since the lowest states are too close to rank with confidence. One of them has opposed spins and no net moment, and the values are for another.", "This is the lowest state found from nine collinear starts. The list's distances and energies, per Ti, are from rougher runs with fewer k-points, on the structure relaxed from parallel spins. With the two compared states relaxed and with the full k-points, the best other state lies 1.4 meV per Ti higher. The list leaves out further states, from +46 up."]}}